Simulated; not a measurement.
{"formula": "Y6Al2SiS14", "space_group": "P3", "property": "spin–orbit splittings at the band edges", "method": {"name": "r²SCAN with spin–orbit coupling", "program": "dft", "known_error": "In our tests on 11 semiconductors with no atom heavier than tellurium, r²SCAN's split-off energies were typically 5% under the measured ones (in Carrier and Wei, arXiv:cond-mat/0403409), while its gaps are usually too narrow, and its spin splittings have had only one test against measurement (Sakano et al., arXiv:1205.3005)."}, "notes": ["The bands, and so the gap, were made self-consistent with spin–orbit coupling, with no atom moved.", "Coordinates of k are in the reciprocal axes of the conventional cell.", "The remaining notes are on the crystal's structure and ground state.", "The gap in r²SCAN is typically 20 to 30% too narrow, by our tests."], "structure": {"cell": {"a": 9.699, "c": 5.924}, "sites": [["Y", "3d", 0.1132, 0.2986, 0], ["Y", "3d", 0.4729, 0.4383, 0.513], ["Al", "1a", 0, 0, 0.5845], ["Al", "1b", "1/3", "2/3", 0.6898], ["Si", "1c", "2/3", "1/3", 0.0895], ["S", "1a", 0, 0, 0.2114], ["S", "1c", "2/3", "1/3", 0.7319], ["S", "3d", 0.0981, 0.5684, 0.9243], ["S", "3d", 0.1862, 0.4243, 0.4586], ["S", "3d", 0.2417, 0.146, 0.7403], ["S", "3d", 0.4373, 0.1893, 0.2344]], "relaxed_in": "r²SCAN", "starting_structure": "a calculated one from the Materials Project"}, "values": {"r²SCAN_gap_without_the_coupling_eV": 2.85, "r²SCAN_gap_with_the_coupling_eV": 2.81, "valence_top_at": "near k = (0, 0, 0.03)", "conduction_bottom_at": "near k = (0.33, 0.33, 0.42)", "valence_split_off_energy_eV": 0.1, "valence_spin_splitting_meV": 8, "valence_spin_splitting_coefficient_α_eV_Å": 0.13, "conduction_spin_splitting_meV": 12}, "ground_state": {"method": "r²SCAN", "program": "dft", "energy_above_hull_meV_per_atom": 5, "magnetic_order": "none"}, "notes_on_the_results": {"notes": ["Without the coupling, the valence edge at Γ has three levels within 106 meV. With it, the second pair of levels there lies 45 meV lower than the first, and the third 163 meV lower. That fits one threefold level which the crystal field has split, with a split-off energy of 100 meV, though the levels' orbitals weren't examined.", "Without the coupling, the conduction edge isn't a threefold level that lies clear of the other bands, so it gets no split-off energy.", "Spins at the valence edge: the band's two branches lie 8.5 meV apart. The edge lies 0.033 Å⁻¹ from Γ, where time reversal makes them meet, and 2.2 meV higher than the band there. Near Γ they part by 2αk, with a linear coefficient α of 0.13 eV Å along [0 0 1] and next to nothing across it. The spins keep mostly to one axis, along [0 0 1]. Their component along it makes up 100% of their squared length, with each direction of k weighted by its splitting squared. Rashba's pattern makes up 0% of the spins' squared length, with the same weights.", "Spins at the conduction edge: the band's two branches lie 12 meV apart, with their spins along [0 0 1]. The edge is a valley away from the k-points at which time reversal makes them meet, so it has no linear coefficient. Of such points the band comes nearest to the edge at L, 69 meV higher, near which its branches part by 2αk, with α of 0.08 eV Å roughly along [0 2 −3] and next to nothing across it."]}, "run_times": {"this_property": ["r²SCAN+SOC single point with band energies (23 atoms, 24 k-points, with a search for the band edges over many further k-points): 80 s on 16 vCPUs (AMD EPYC)."]}}